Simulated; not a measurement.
{"material": "CoAl on 3C-SiC(110)", "family": "contacts to silicon carbide", "design": {"semiconductor": "3C-SiC", "face": "(110)", "contact": "CoAl"}, "name": "CoAl on 3C-SiC(110)", "semiconductor": "3C-SiC", "semiconductor_face": "(110)", "contact": "CoAl", "contact_structure": "CsCl type", "contact_space_group": "Pm-3m", "spin": "none, so any magnetic order is left out", "terminating_element": null, "segregated_element": null, "method": "Periodic cells of alternating semiconductor and contact, each with two interfaces and its own orientation of the contact, which takes the strain. The learned potential PET-MAD chose each cell's endings and arrangement. Our DFT code then relaxed all but the semiconductor's middle in r²SCAN (PAW, 480 eV). A barrier joins r²SCAN's Fermi level to the bulk's HSE06 band edges through the electrostatic potential in that middle, with spin–orbit coupling in the valence edge. It and the interface energy are means of the cell's two interfaces. The interface energy is against the bulk semiconductor and the strained contact, whose strain energy is the learned potential's, at the chemical potentials given, which are in the middle of any range that is left free, and against the pure element for any added atoms. That with no reservoir has each cell at the potentials that favour it least, of those that the two crystals allow. A relaxation has settled once its forces are under 0.12 eV/Å and the next step promises under 0.03 eV, or once they are under 0.35 eV/Å and two steps have gained under 0.03 eV.", "check_against_measurements": {"summary": "This method failed its comparison with measurements on such contacts. Against 8 published barriers of cleanly laid or reacted contacts on bare 6H-SiC, it was 0.39 eV off (root mean square), and 0.18 eV too high on average. Seven more, on oxygen-covered 3C-SiC, were 0.71 eV too low. Over all 15, the difference between two contacts was 0.51 eV off, which is worse than the 0.41 eV of predicting none, and had the right sign in only 12 of 23 pairs that differ by 0.2 eV or more. Most compounds, and interface energies, are unchecked. The calculated gaps are 0.11 to 0.14 eV under the measured ones in Hara's thesis (Kyoto University). So these values are this method's, and aren't known to be a real contact's.", "properties": {}}, "notes": ["with one cell, the barrier is that of the arrangement found, and another search could give a different one", "every interface is clean and at 0 K; the search lets the outer 3 to 4 Å of each crystal mix, which for a reactive metal can take up most or all of the contact, as that may be only 11 Å thick", "the search is short and can miss the lowest arrangement, and the barriers have no image lowering or band bending", "the k-mesh is shifted to leave out the zone's centre, so states at a band's very edge aren't sampled; a negative barrier means that the Fermi level lies in the band, and its size is rough", "VASP supplied the band edges' small steps from the k-mesh to the true extrema, and the spin–orbit shift"], "electron_barrier_eV": 0.62, "hole_barrier_eV": 1.6, "hse06_band_gap_eV": 2.22, "interface_energy_J_per_m2": 2.96, "interface_energy_with_no_reservoir_J_per_m2": 3.12, "values_are": "means over the cells", "cells_without_a_result": 0, "barrier_standard_error_eV": 0.27, "barrier_standard_error_is": "from the 0.27 eV by which such a contact's cells usually scatter", "chemical_potentials_against_the_elements_eV": {"Si": -0.36, "C": -0.36, "Co": -0.54, "Al": -0.54}, "cells": [{"contact_face": "(210)", "contact_strains_percent": [2.8, -2.5], "area_angstrom2": 53.6, "formula": "C54Al29Co29Si57", "electron_barrier_eV": 0.62, "hole_barrier_eV": 1.6, "interface_energy_J_per_m2": 2.96, "rough_electron_barriers_at_the_semiconductors_upper_and_lower_faces_from_the_field_in_its_middle_eV": [0.53, 0.7], "k_mesh": [4, 4, 1], "largest_force_eV_per_angstrom": 0.073, "relaxation_settled": true, "thickest_mixed_layer_angstrom": 0.5, "contact_atoms": 58, "contact_atoms_over_3.6_angstrom_from_the_semiconductors": 36, "structure_from_the_learned_potential": {"lattice_angstrom": [[6.157, 0.0, 0.0], [0.0, 8.707, 0.0], [2.685, -2.821, 34.554]], "species": ["Al", "Al", "Al", "Co", "Co", "Co", "Al", "Al", "Al", "Co", "Co", "Co", "Al", "Al", "Al", "Co", "Co", "Si", "C", "Si", "Si", "Si", "C", "Si", "C", "Si", "C", "C", "Si", "Si", "C", "C", "Si", "C", "Si", "C", "Si", "Si", "C", "Si", "C", "Si", "C", "Si", "C", "Si", "C", "Si", "C", "Si", "C", "Si", "C", "Si", "C", "Si", "C", "Si", "C", "Si", "C", "Si", "C", "Si", "C", "Si", "C", "Si", "C", "Si", "C", "Si", "C", "Si", "C", "Si", "C", "Si", "C", "Si", "C", "Si", "C", "Si", "C", "Si", "C", "Si", "C", "Si", "C", "Si", "C", "Si", "C", "Si", "C", "Si", "C", "Si", "C", "Si", "C", "Si", "Si", "C", "Si", "C", "C", "Si", "C", "C", "Si", "C", "C", "Si", "Si", "Si", "C", "Si", "Si", "C", "C", "C", "Si", "Si", "C", "Al", "Al", "Co", "Si", "Co", "Co", "Al", "Al", "Al", "Co", "Co", "Co", "Al", "Al", "Al", "Co", "Co", "Co", "Al", "Al", "Al", "Co", "Co", "Co", "Al", "Al", "Al", "Co", "Co", "Co", "Al", "Al", "Al", "Co", "Co", "Co", "Al", "Al", "Al", "Co", "Co", "Co"], "cartesian_positions_angstrom": [[6.008, 1.539, -14.196], [6.0, 4.491, -14.155], [5.978, 7.344, -14.122], [1.711, 3.0, -13.627], [1.698, 0.12, -13.588], [1.715, 5.918, -13.549], [3.558, 4.418, -12.903], [3.582, 1.574, -12.885], [3.555, 7.412, -12.778], [5.514, 3.02, -12.326], [5.482, 0.115, -12.232], [5.269, 5.795, -12.0], [1.225, 4.467, -11.734], [1.061, 7.332, -11.711], [1.165, 1.646, -11.702], [2.811, 5.997, -10.883], [4.484, 1.661, -10.563], [5.571, 3.798, -10.175], [4.547, 5.397, -10.053], [3.194, 3.932, -10.041], [3.073, -0.001, -9.998], [6.022, 0.163, -9.959], [1.528, 1.041, -9.884], [1.627, 6.575, -8.628], [6.154, 7.598, -8.54], [4.641, 6.492, -8.52], [3.155, 7.647, -8.442], [6.132, 3.248, -8.445], [1.504, 2.152, -8.418], [4.566, 2.152, -8.406], [3.012, 3.233, -8.334], [1.538, 5.482, -7.011], [0.001, 4.383, -6.964], [4.616, 5.449, -6.943], [0.005, 8.671, -6.935], [4.625, 1.054, -6.896], [3.065, 4.385, -6.908], [3.081, -0.005, -6.899], [1.527, 1.06, -6.892], [4.616, 6.524, -5.392], [3.076, 3.272, -5.38], [4.626, 2.187, -5.384], [3.077, 7.608, -5.377], [1.536, 6.53, -5.412], [6.164, 3.284, -5.406], [1.535, 2.178, -5.381], [6.154, 7.605, -5.389], [0.0, 0.0, -3.848], [4.618, 5.442, -3.848], [0.0, 4.354, -3.848], [4.618, 1.088, -3.848], [3.079, 0.0, -3.848], [1.539, 5.442, -3.848], [3.079, 4.354, -3.848], [1.539, 1.088, -3.848], [1.539, 2.177, -2.309], [0.0, 7.619, -2.309], [1.539, 6.531, -2.309], [0.0, 3.265, -2.309], [4.618, 2.177, -2.309], [3.079, 7.619, -2.309], [4.618, 6.531, -2.309], [3.079, 3.265, -2.309], [3.079, 4.354, -0.77], [1.539, 1.088, -0.77], [3.079, 0.0, -0.77], [1.539, 5.442, -0.77], [6.157, 4.354, -0.77], [4.618, 1.088, -0.77], [6.157, 0.0, -0.77], [4.618, 5.442, -0.77], [4.618, 6.531, 0.77], [3.079, 3.265, 0.77], [4.618, 2.177, 0.77], [3.079, 7.619, 0.77], [1.539, 6.531, 0.77], [0.0, 3.265, 0.77], [1.539, 2.177, 0.77], [0.0, 7.619, 0.77], [0.0, 0.0, 2.309], [4.618, 5.442, 2.309], [0.0, 4.354, 2.309], [4.618, 1.088, 2.309], [3.079, 0.0, 2.309], [1.539, 5.442, 2.309], [3.079, 4.354, 2.309], [1.539, 1.088, 2.309], [1.539, 2.177, 3.848], [0.0, 7.619, 3.848], [1.539, 6.531, 3.848], [0.0, 3.265, 3.848], [4.618, 2.177, 3.848], [3.079, 7.619, 3.848], [4.618, 6.531, 3.848], [3.079, 3.265, 3.848], [3.082, 4.345, 5.394], [1.539, 1.081, 5.378], [3.083, 0.003, 5.402], [1.542, 5.441, 5.374], [-0.004, 4.353, 5.382], [4.619, 1.086, 5.405], [-0.004, -0.002, 5.392], [4.613, 5.444, 5.396], [1.546, 6.559, 6.882], [1.537, 2.158, 6.91], [6.151, 3.254, 6.912], [4.61, 6.546, 6.934], [3.087, 3.236, 6.935], [6.147, 7.626, 6.936], [4.624, 2.153, 6.968], [3.086, 7.647, 6.972], [1.564, 5.399, 8.335], [6.141, 4.386, 8.415], [1.524, 1.034, 8.439], [4.598, 5.461, 8.473], [3.094, 4.343, 8.463], [6.152, 8.666, 8.535], [3.089, 0.007, 8.577], [4.635, 1.092, 8.602], [1.622, 6.451, 9.802], [1.487, 2.246, 9.815], [0.032, 3.401, 9.95], [3.008, 3.273, 9.964], [0.058, 7.466, 9.984], [4.596, 6.542, 10.045], [4.608, 2.364, 10.093], [3.053, 7.644, 10.164], [1.126, 4.366, 11.46], [0.996, 7.735, 11.697], [2.961, 6.127, 11.751], [1.333, 1.549, 11.957], [3.145, 3.079, 12.03], [3.105, 0.086, 12.068], [4.909, 4.596, 12.724], [4.965, 1.615, 12.743], [4.89, 7.401, 12.883], [0.632, 5.98, 13.416], [0.677, 3.078, 13.491], [0.628, 0.217, 13.59], [2.518, 4.563, 13.976], [2.502, 7.422, 14.04], [2.572, 1.642, 14.126], [4.369, 3.112, 14.672], [4.364, 0.182, 14.717], [4.354, 5.972, 14.723], [0.042, 1.667, 15.389], [0.06, 4.552, 15.34], [0.055, 7.407, 15.372], [1.908, 3.106, 15.982], [1.916, 5.978, 15.954], [1.898, 0.183, 15.983], [3.748, 1.648, 16.602], [3.749, 4.532, 16.594], [3.744, 7.442, 16.598], [5.599, 3.103, 17.239], [5.602, 5.98, 17.24], [5.602, 0.185, 17.232], [1.299, 1.645, 17.869], [1.297, 4.545, 17.872], [1.297, 7.432, 17.864], [3.142, 3.099, 18.504], [3.141, 5.98, 18.475], [3.14, 0.188, 18.473], [4.994, 1.642, 19.106], [4.99, 4.546, 19.132], [5.002, 7.436, 19.102], [0.675, 3.098, 19.761], [0.682, 5.974, 19.779], [0.696, 0.192, 19.746]]}, "structure_relaxed_in_r2scan": {"lattice_angstrom": [[6.157, 0.0, 0.0], [0.0, 8.707, 0.0], [2.734, -2.803, 34.56]], "species": ["Al", "Al", "Al", "Co", "Co", "Co", "Al", "Al", "Al", "Co", "Co", "Co", "Al", "Al", "Al", "Co", "Co", "Si", "C", "Si", "Si", "Si", "C", "Si", "C", "Si", "C", "C", "Si", "Si", "C", "C", "Si", "C", "Si", "C", "Si", "Si", "C", "Si", "C", "Si", "C", "Si", "C", "Si", "C", "Si", "C", "Si", "C", "Si", "C", "Si", "C", "Si", "C", "Si", "C", "Si", "C", "Si", "C", "Si", "C", "Si", "C", "Si", "C", "Si", "C", "Si", "C", "Si", "C", "Si", "C", "Si", "C", "Si", "C", "Si", "C", "Si", "C", "Si", "C", "Si", "C", "Si", "C", "Si", "C", "Si", "C", "Si", "C", "Si", "C", "Si", "C", "Si", "C", "Si", "Si", "C", "Si", "C", "C", "Si", "C", "C", "Si", "C", "C", "Si", "Si", "Si", "C", "Si", "Si", "C", "C", "C", "Si", "Si", "C", "Al", "Al", "Co", "Si", "Co", "Co", "Al", "Al", "Al", "Co", "Co", "Co", "Al", "Al", "Al", "Co", "Co", "Co", "Al", "Al", "Al", "Co", "Co", "Co", "Al", "Al", "Al", "Co", "Co", "Co", "Al", "Al", "Al", "Co", "Co", "Co", "Al", "Al", "Al", "Co", "Co", "Co"], "cartesian_positions_angstrom": [[5.996, 1.52, -14.192], [5.985, 4.468, -14.153], [5.96, 7.327, -14.116], [1.699, 2.988, -13.623], [1.687, 0.084, -13.589], [1.706, 5.907, -13.548], [3.54, 4.392, -12.898], [3.568, 1.537, -12.892], [3.534, 7.411, -12.753], [5.472, 3.0, -12.314], [5.47, 0.084, -12.241], [5.24, 5.778, -12.005], [1.196, 4.453, -11.753], [1.045, 7.294, -11.696], [1.145, 1.615, -11.732], [2.803, 5.956, -10.882], [4.486, 1.629, -10.557], [5.566, 3.802, -10.153], [4.542, 5.407, -10.05], [3.207, 3.919, -10.038], [3.072, -0.021, -9.998], [6.023, 0.169, -9.957], [1.543, 1.067, -9.905], [1.639, 6.578, -8.639], [6.16, 7.608, -8.547], [4.643, 6.505, -8.512], [3.164, 7.657, -8.43], [6.136, 3.244, -8.439], [1.514, 2.153, -8.418], [4.572, 2.136, -8.411], [3.018, 3.234, -8.335], [1.541, 5.486, -7.01], [0.007, 4.384, -6.958], [4.62, 5.448, -6.944], [0.009, 8.674, -6.932], [4.632, 1.061, -6.888], [3.062, 4.387, -6.906], [3.091, -0.001, -6.894], [1.532, 1.064, -6.896], [4.618, 6.525, -5.393], [3.078, 3.274, -5.38], [4.628, 2.189, -5.384], [3.078, 7.611, -5.374], [1.538, 6.534, -5.413], [6.167, 3.284, -5.402], [1.538, 2.178, -5.382], [6.156, 7.606, -5.388], [0.0, 0.0, -3.848], [4.618, 5.442, -3.848], [0.0, 4.354, -3.848], [4.618, 1.088, -3.848], [3.079, 0.0, -3.848], [1.539, 5.442, -3.848], [3.079, 4.354, -3.848], [1.539, 1.088, -3.848], [1.539, 2.177, -2.309], [0.0, 7.619, -2.309], [1.539, 6.531, -2.309], [0.0, 3.265, -2.309], [4.618, 2.177, -2.309], [3.079, 7.619, -2.309], [4.618, 6.531, -2.309], [3.079, 3.265, -2.309], [3.079, 4.354, -0.77], [1.539, 1.088, -0.77], [3.079, 0.0, -0.77], [1.539, 5.442, -0.77], [6.157, 4.354, -0.77], [4.618, 1.088, -0.77], [6.157, 0.0, -0.77], [4.618, 5.442, -0.77], [4.618, 6.531, 0.77], [3.079, 3.265, 0.77], [4.618, 2.177, 0.77], [3.079, 7.619, 0.77], [1.539, 6.531, 0.77], [0.0, 3.265, 0.77], [1.539, 2.177, 0.77], [0.0, 7.619, 0.77], [0.0, 0.0, 2.309], [4.618, 5.442, 2.309], [0.0, 4.354, 2.309], [4.618, 1.088, 2.309], [3.079, 0.0, 2.309], [1.539, 5.442, 2.309], [3.079, 4.354, 2.309], [1.539, 1.088, 2.309], [1.539, 2.177, 3.848], [0.0, 7.619, 3.848], [1.539, 6.531, 3.848], [0.0, 3.265, 3.848], [4.618, 2.177, 3.848], [3.079, 7.619, 3.848], [4.618, 6.531, 3.848], [3.079, 3.265, 3.848], [3.079, 4.345, 5.395], [1.534, 1.084, 5.377], [3.08, 0.006, 5.402], [1.538, 5.442, 5.372], [-0.009, 4.351, 5.383], [4.617, 1.087, 5.405], [-0.007, -0.001, 5.392], [4.61, 5.446, 5.397], [1.539, 6.56, 6.88], [1.529, 2.16, 6.909], [6.144, 3.257, 6.913], [4.602, 6.548, 6.935], [3.08, 3.236, 6.936], [6.141, 7.627, 6.936], [4.618, 2.156, 6.97], [3.079, 7.65, 6.97], [1.559, 5.399, 8.326], [6.133, 4.391, 8.414], [1.511, 1.04, 8.433], [4.588, 5.46, 8.468], [3.087, 4.344, 8.464], [6.143, 8.665, 8.532], [3.079, 0.016, 8.574], [4.63, 1.098, 8.602], [1.605, 6.448, 9.788], [1.469, 2.24, 9.824], [0.032, 3.424, 9.956], [3.002, 3.259, 9.958], [0.047, 7.463, 9.995], [4.58, 6.538, 10.038], [4.613, 2.374, 10.108], [3.038, 7.632, 10.15], [1.143, 4.365, 11.468], [1.017, 7.731, 11.696], [2.937, 6.097, 11.731], [1.359, 1.553, 11.951], [3.155, 3.116, 12.04], [3.1, 0.064, 12.137], [4.902, 4.612, 12.716], [4.955, 1.608, 12.712], [4.885, 7.383, 12.86], [0.614, 5.978, 13.401], [0.667, 3.072, 13.486], [0.618, 0.218, 13.576], [2.514, 4.569, 13.964], [2.496, 7.412, 14.04], [2.569, 1.638, 14.109], [4.37, 3.11, 14.663], [4.368, 0.183, 14.713], [4.364, 5.974, 14.737], [0.053, 1.664, 15.379], [0.072, 4.556, 15.328], [0.064, 7.406, 15.362], [1.92, 3.103, 15.979], [1.93, 5.979, 15.952], [1.913, 0.187, 15.985], [3.761, 1.647, 16.599], [3.764, 4.533, 16.592], [3.759, 7.44, 16.599], [5.614, 3.102, 17.237], [5.624, 5.982, 17.252], [5.619, 0.185, 17.237], [1.318, 1.646, 17.872], [1.316, 4.545, 17.872], [1.318, 7.429, 17.865], [3.164, 3.098, 18.512], [3.16, 5.977, 18.478], [3.158, 0.191, 18.476], [5.014, 1.641, 19.115], [5.014, 4.549, 19.138], [5.021, 7.433, 19.115], [0.7, 3.099, 19.775], [0.714, 5.974, 19.789], [0.722, 0.19, 19.756]]}}], "notes_on_the_results": {"notes": ["the search could add or remove atoms at the chemical potentials given, as if from a reservoir, and the interface energy includes what that gained; had the two crystals been their only source, with pure elements left over, the same cells would give 3.12 J/m², or less if those elements reacted in turn"]}, "run_times": ["structure search with the learned potential PET-MAD, 3 runs (136 to 222 atoms): 505 to 1,123 s each on 16 vCPUs (AMD EPYC, Intel Xeon).", "r²SCAN relaxation in our DFT code (169 atoms): 68 s on 16 vCPUs (AMD EPYC).", "r²SCAN single point in our DFT code (169 atoms): 737 s on 16 vCPUs (AMD EPYC)."]}